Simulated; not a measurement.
{"subject": "A step of wet etching: the Si–O bond of Si(OH)₂F–OSi(OH)₃, attacked in water by OH⁻, with 1 further water molecule", "context": "The cluster is a free molecule that stands for one site of SiO₂, with no lattice to hold it. The etchant is met in TMAH, KOH and ammonia baths. Clusters and etchants are crossed systematically, so this needn't be a workable etch, and one step's rate isn't a film's etch rate.", "cluster_smiles": "O[Si](O)(O)[O:2][Si:1](O)(O)F", "etchant_smiles": "[OH-:3]", "numbered_atoms": "1 is the centre, 2 leaves it, and 3 or an atom like it attacks. Protons on N, O, S and halogens are free to move, so the names are of the starting forms.", "total_charge": -1, "method": {"search": "A learned potential (OrbMol-v2), with a correction for the solvent that we fitted to DFT, searched at random for the complexes, intermediates and saddles, with protons passing directly or by way of the other molecules. It kept only paths on which the named etchant breaks the named bond, though a water may bind the centre too, and which leave the cluster's other bonds whole. So an attack by another of the molecules, on another bond or on a capping group may be faster. Most of that search ran on a quicker network that we taught to copy the potential, which then refined the lowest. All structures are closed shells, so no path by way of radicals, or of the solid's own electrons and holes, was searched.", "structures_and_vibrations": "B3LYP-D4 in PySCF, in a C-PCM continuum of water with SMD's radii (but at least 2 Å for metals), then converged the lowest candidates, followed each saddle downhill to both its ends by relaxations in short steps, and gave the vibrations, by differences of its forces. Its basis is def2-SVP on H to F, and def2-TZVP on heavier atoms without the main groups' f functions, with diffuse functions on N, chalcogens and halogens. Every structure, vibration and energy here is from DFT or beyond. ", "energies": "Final energies are single points by PySCF, in the def2-TZVPD basis with density fitting, in SMD's continuum of water at 25 °C, with SMD18's radii for Br and I and at least 2 Å for each metal. Elements past Kr have def2's scalar-relativistic core potentials, and there is no other relativity, no spin–orbit coupling and no counterpoise correction. The second continuum is C-PCM, with 1.2 times the van der Waals radii (1.32 Å for H, and at least 2.4 Å for metals) and no surface tensions. The values in a vacuum are on the same structures. There most ions with two or more negative charges don't bind their last electrons, which only the basis holds in. CCSD(T) is a composite estimate of its basis limit in a vacuum, with ωB97M-V's solvation energy added: Hartree–Fock in quadruple zeta, MP2's correlation extrapolated from triple and quadruple zeta (both by PySCF), and Psi4's DLPNO-CCSD(T) less its local MP2 in triple zeta, with its normal cut-offs, but for a tight one on pairs and looser ones on triples. The bases are jun-cc-pV(n+d)Z for H, B to F and Al to Cl, cc-pwCVnZ for the d block, and aug-cc-pwCVnZ less its highest diffuse shell for the heavier p block, with core potentials from Cu on. The d block's outer cores and the heavier p block's d shells are correlated, and other cores are frozen. On 14 small reactions of ours, the local approximation was 0.014 eV (0.6% of their mean size) from canonical CCSD(T) on average, and at most 0.04 eV (3%), and bound every complex a little too weakly.", "charges_and_bond_orders": "Charges, Wiberg's bond orders (both in intrinsic atomic orbitals) and frontier levels are ωB97M-V's in SMD. Atoms are numbered by their lines in that point's own structure, and angles are in degrees.", "free_energies": "A free energy adds to each method's energy the zero-point and thermal terms of a rigid rotor and harmonic oscillator, with Grimme's free-rotor entropy for soft modes, at 1 mol/L. Each state is the lowest arrangement that was found for it, with no symmetry number or entropy of conformers, so values are for one bond. Changes of conformer and of hydrogen bonds, the moves of protons away from an intermediate's centre or within the reactants' and products' complexes, and a metal's uptake of water are all taken to be fast.", "barriers_and_rates": "The barrier is the largest rise in free energy along the path, from the separate reactants, their complex, or any intermediate that is reached before that rise's top. B3LYP-D4, with estimated thermal terms, judges which minima off the path are so reached. But where such a minimum seemed deep enough to raise the barrier, and its way in lay within about 30 kJ/mol of that top, ωB97M-V at 25 °C settles it for all methods. Every method's barrier is along the path that is lowest by ωB97M-V, which needn't be its own lowest. Rates are Eyring's, with no tunnelling or recrossing. The continuum is that of pure water at 25 °C at every temperature, which is a rough stand-in for a hot or concentrated bath, and its own entropy is counted in the energy. Bringing molecules together costs a gas's entropy here, so a barrier from the separate reactants probably grows too fast with temperature, by roughly 15 kJ/mol in 100 K, and these rates give no reliable activation energy."}, "known_errors": "These calculations missed their check against measurements, in every method. On 31 measured rates of molecules in water, ωB97M-V's barriers are 13 kJ/mol (17%) off on average, which is over a hundredfold in rate. It orders 49 of 53 clearly different pairs of molecules' rates rightly, but its differences are about as far off as the measured ones are large. Against 19 etch rates of Si, Ge and their compounds, each taken as one site's barrier, it's 27 kJ/mol (30%) off, and orders only 16 of 21 clear pairs rightly, so it doesn't predict selectivities. Its 22 activation energies are 30 kJ/mol (51%) too low on average. No molecule tested an oxidation, fluoride's attack on Si, or any bond of Si or Ge but Si–O, and nothing tested HfO₂, ZrO₂, a low-k film or any III–V compound but AlN. For Si–O bonds, ωB97M-V's barriers are 13 kJ/mol (19%) too high on average for four methylsiloxanes with H₃O⁺ and OH⁻, but 30 (30%) too low against six etch rates of silica. The continuum alone hydrates a small ion too weakly, so with few waters the separate reactants lie too high, by tens of kJ/mol where there are none, and the levels above them are too low. The barrier can still be much higher, with so little water to carry a proton or hydrate the group that leaves. Water's own path also runs in such a bath, so a barrier above water's doesn't mean that this etchant slows the step. In our own tests, three new searches in place of the one, with an earlier and less thorough way of following them up, moved 102 barriers by 4 kJ/mol (6%) on average, 13 of them by over 10, and by at most 26. Converging and vibrating the structures again in a triple-zeta basis on every atom moved 21 smaller cases' barriers by 1.2 kJ/mol (1.4%) on average, and by at most 4. The forces leave out the grid's response. Adding it, on a finer grid, moved 34 structures' free energies by 0.3 kJ/mol on average (0.4% of a typical barrier), and by at most 3.", "separate_reactants": {"about": "The zero of every level is the cluster alone at 1 mol/L, and the etchant together with its waters at 1 mol/L, each in the continuum.", "cluster": {"centre": "Si6", "centre's_charge": 2.04, "centre's_neighbours": [{"atoms": "Si6–O5", "group": "O(Si), which leaves", "length_ang": 1.609, "bond_order": 0.73, "charge": -1.03, "hydrogen_bonds_accepted": 0}, {"atoms": "Si6–O7", "group": "OH", "length_ang": 1.621, "bond_order": 0.78, "charge": -0.91, "hydrogen_bonds_accepted": 0, "angle_from_the_leaving_atom": 114}, {"atoms": "Si6–O8", "group": "OH", "length_ang": 1.618, "bond_order": 0.78, "charge": -0.91, "hydrogen_bonds_accepted": 0, "angle_from_the_leaving_atom": 109}, {"atoms": "Si6–F9", "group": "F", "length_ang": 1.608, "bond_order": 0.63, "charge": -0.58, "hydrogen_bonds_accepted": 0, "angle_from_the_leaving_atom": 106}], "highest_filled_eV": -11.588, "lowest_empty_eV": 0.46, "imaginary_modes_counted_as_real_per_cm": ["20i"]}, "etchant_with_its_waters": {"molecules": "OH⁻ + H₂O", "highest_filled_eV": -9.357}}, "mechanism": "associative: the centre takes a new group, and the bond breaks afterwards", "lowest_path_found": [{"point": "the reactants' complex", "molecules": "Si₂H₄O₆F⁻ + 2 H₂O", "free_energy_at_25_C_kJ_per_mol": {"ωB97M-V": -62.4, "PBE0-D3(BJ)": -67.2, "r²SCAN-D4": -69.8, "LC-ωPBE-D3(BJ)": -59.2, "CCSD(T)": -61.8, "ωB97M-V in C-PCM": -80.8}, "energy_without_thermal_terms_by_ωB97M-V_kJ_per_mol": -129.4, "centre": "Si6", "centre's_charge": 1.94, "centre's_neighbours": [{"atoms": "Si6–O5", "group": "O(Si), which leaves", "length_ang": 1.644, "bond_order": 0.68, "charge": -1.04, "hydrogen_bonds_accepted": 0}, {"atoms": "Si6–O7", "group": "OH", "length_ang": 1.645, "bond_order": 0.73, "charge": -0.92, "hydrogen_bonds_accepted": 0, "angle_from_the_leaving_atom": 109}, {"atoms": "Si6–O8", "group": "O", "length_ang": 1.573, "bond_order": 0.99, "charge": -1.1, "hydrogen_bonds_accepted": 2, "angle_from_the_leaving_atom": 114}, {"atoms": "Si6–F9", "group": "F", "length_ang": 1.63, "bond_order": 0.59, "charge": -0.6, "hydrogen_bonds_accepted": 0, "angle_from_the_leaving_atom": 103}]}, {"point": "saddle 1", "what": "Between the two ends of its descents, Si6–O10 forms and H13 moves from O10 to O3.", "unstable_mode_per_cm": "139i", "that_mode_mostly_changes": ["Si6–O10"], "free_energy_at_25_C_kJ_per_mol": {"ωB97M-V": -23.0, "PBE0-D3(BJ)": -21.3, "r²SCAN-D4": -25.9, "LC-ωPBE-D3(BJ)": -19.2, "CCSD(T)": -20.0, "ωB97M-V in C-PCM": -37.8}, "energy_without_thermal_terms_by_ωB97M-V_kJ_per_mol": -85.9, "centre": "Si6", "centre's_charge": 1.95, "centre's_neighbours": [{"atoms": "Si6–O5", "group": "O(Si), which leaves", "length_ang": 1.627, "bond_order": 0.72, "charge": -1.03, "hydrogen_bonds_accepted": 0}, {"atoms": "Si6–O7", "group": "OH", "length_ang": 1.653, "bond_order": 0.73, "charge": -0.92, "hydrogen_bonds_accepted": 0, "angle_from_the_leaving_atom": 118}, {"atoms": "Si6–O8", "group": "OH", "length_ang": 1.648, "bond_order": 0.74, "charge": -0.92, "hydrogen_bonds_accepted": 0, "angle_from_the_leaving_atom": 118}, {"atoms": "Si6–F9", "group": "F", "length_ang": 1.658, "bond_order": 0.55, "charge": -0.63, "hydrogen_bonds_accepted": 0, "angle_from_the_leaving_atom": 98}, {"atoms": "Si6–O10", "group": "OH₂", "length_ang": 2.208, "bond_order": 0.24, "charge": -0.76, "hydrogen_bonds_accepted": 0, "angle_from_the_leaving_atom": 87}], "other_changing_bonds": [{"atoms": "O3–H13", "length_ang": 1.541, "bond_order": 0.18}, {"atoms": "O10–H13", "length_ang": 1.028, "bond_order": 0.66}]}, {"point": "intermediate 1", "what": "an adduct", "molecules": "Si₂H₆O₇F⁻ + H₂O", "free_energy_at_25_C_kJ_per_mol": {"ωB97M-V": -62.2, "PBE0-D3(BJ)": -58.9, "r²SCAN-D4": -62.7, "LC-ωPBE-D3(BJ)": -58.6, "CCSD(T)": -60.6, "ωB97M-V in C-PCM": -81.9}, "energy_without_thermal_terms_by_ωB97M-V_kJ_per_mol": -140.3, "centre": "Si6", "centre's_charge": 1.91, "centre's_neighbours": [{"atoms": "Si6–O5", "group": "O(Si), which leaves", "length_ang": 1.741, "bond_order": 0.55, "charge": -1.05, "hydrogen_bonds_accepted": 0}, {"atoms": "Si6–O7", "group": "OH", "length_ang": 1.681, "bond_order": 0.69, "charge": -0.93, "hydrogen_bonds_accepted": 0, "angle_from_the_leaving_atom": 92}, {"atoms": "Si6–O8", "group": "OH", "length_ang": 1.695, "bond_order": 0.65, "charge": -0.88, "hydrogen_bonds_accepted": 1, "angle_from_the_leaving_atom": 91}, {"atoms": "Si6–F9", "group": "F", "length_ang": 1.745, "bond_order": 0.47, "charge": -0.67, "hydrogen_bonds_accepted": 0, "angle_from_the_leaving_atom": 179}, {"atoms": "Si6–O10", "group": "OH", "length_ang": 1.694, "bond_order": 0.66, "charge": -0.9, "hydrogen_bonds_accepted": 1, "angle_from_the_leaving_atom": 91}]}, {"point": "saddle 2", "what": "Between the two ends of its descents, Si6–O5 breaks.", "unstable_mode_per_cm": "141i", "that_mode_mostly_changes": ["O5–Si6"], "free_energy_at_25_C_kJ_per_mol": {"ωB97M-V": -24.4, "PBE0-D3(BJ)": -21.8, "r²SCAN-D4": -27.3, "LC-ωPBE-D3(BJ)": -18.4, "CCSD(T)": -22.1, "ωB97M-V in C-PCM": -42.6}, "energy_without_thermal_terms_by_ωB97M-V_kJ_per_mol": -93.8, "centre": "Si6", "centre's_charge": 1.94, "centre's_neighbours": [{"atoms": "Si6–O5", "group": "O(Si), which leaves", "length_ang": 2.322, "bond_order": 0.22, "charge": -1.07, "hydrogen_bonds_accepted": 1}, {"atoms": "Si6–O7", "group": "OH", "length_ang": 1.641, "bond_order": 0.75, "charge": -0.93, "hydrogen_bonds_accepted": 0, "angle_from_the_leaving_atom": 87}, {"atoms": "Si6–O8", "group": "OH", "length_ang": 1.64, "bond_order": 0.75, "charge": -0.93, "hydrogen_bonds_accepted": 0, "angle_from_the_leaving_atom": 85}, {"atoms": "Si6–F9", "group": "F", "length_ang": 1.651, "bond_order": 0.55, "charge": -0.63, "hydrogen_bonds_accepted": 0, "angle_from_the_leaving_atom": 175}, {"atoms": "Si6–O10", "group": "OH", "length_ang": 1.653, "bond_order": 0.72, "charge": -0.93, "hydrogen_bonds_accepted": 0, "angle_from_the_leaving_atom": 80}]}, {"point": "the products' complex", "molecules": "SiH₄O₄ + SiH₂O₃F⁻ + H₂O", "free_energy_at_25_C_kJ_per_mol": {"ωB97M-V": -47.5, "PBE0-D3(BJ)": -52.4, "r²SCAN-D4": -55.8, "LC-ωPBE-D3(BJ)": -43.9, "CCSD(T)": -46.0, "ωB97M-V in C-PCM": -64.7}, "energy_without_thermal_terms_by_ωB97M-V_kJ_per_mol": -115.1, "centre": "Si6", "centre's_charge": 1.93, "centre's_neighbours": [{"atoms": "Si6–O5", "group": "OH(Si), which leaves", "length_ang": 3.574, "bond_order": 0, "charge": -0.97, "hydrogen_bonds_accepted": 0}, {"atoms": "Si6–O7", "group": "OH", "length_ang": 1.638, "bond_order": 0.74, "charge": -0.94, "hydrogen_bonds_accepted": 0}, {"atoms": "Si6–O8", "group": "OH", "length_ang": 1.648, "bond_order": 0.72, "charge": -0.93, "hydrogen_bonds_accepted": 0}, {"atoms": "Si6–F9", "group": "F", "length_ang": 1.637, "bond_order": 0.58, "charge": -0.61, "hydrogen_bonds_accepted": 0}, {"atoms": "Si6–O10", "group": "O", "length_ang": 1.579, "bond_order": 0.97, "charge": -1.09, "hydrogen_bonds_accepted": 2}]}], "barrier": {"at_25_C_kJ_per_mol": {"ωB97M-V": 39.4, "PBE0-D3(BJ)": 45.9, "r²SCAN-D4": 43.8, "LC-ωPBE-D3(BJ)": 40.9, "CCSD(T)": 41.8, "ωB97M-V in C-PCM": 43.0}, "range_over_the_methods_kJ_per_mol": 6.5, "that_range_as_percent_of_ωB97M-V's_barrier": 16, "by_ωB97M-V_it_runs": "from the reactants' complex to saddle 1", "its_parts_by_ωB97M-V_kJ_per_mol": {"energy_in_a_vacuum": 56.3, "the_continuum": -12.8, "zero_point_energy": -2.9, "thermal_enthalpy": 0.0, "minus_T_times_entropy": -1.2}, "the_same_rise_by_the_structures'_B3LYP-D4_kJ_per_mol": 53.2}, "rates": [{"celsius": 25, "barrier_by_ωB97M-V_kJ_per_mol": 39.4, "log10_of_the_rate_per_second_with_1_mol_per_L_of_etchant": {"ωB97M-V": 5.9, "PBE0-D3(BJ)": 4.8, "r²SCAN-D4": 5.1, "LC-ωPBE-D3(BJ)": 5.6, "CCSD(T)": 5.5, "ωB97M-V in C-PCM": 5.3}, "log10_of_the_dilute_rate_constant_from_the_separate_reactants_by_ωB97M-V_L_per_mol_s": "so high that the reactants' meeting would limit it"}, {"celsius": 80, "barrier_by_ωB97M-V_kJ_per_mol": 39.3, "log10_of_the_rate_per_second_with_1_mol_per_L_of_etchant": {"ωB97M-V": 7.1, "PBE0-D3(BJ)": 6.1, "r²SCAN-D4": 6.4, "LC-ωPBE-D3(BJ)": 6.7, "CCSD(T)": 6.7, "ωB97M-V in C-PCM": 6.5}}], "another_path": {"mechanism": "associative: the centre takes a new group, and the bond breaks afterwards", "points": ["the reactants' complex", {"point": "saddle 3", "what": "Between the two ends of its descents, Si6–O10 forms.", "unstable_mode_per_cm": "138i", "that_mode_mostly_changes": ["Si6–O10"], "free_energy_at_25_C_kJ_per_mol": {"ωB97M-V": -22.1, "PBE0-D3(BJ)": -20.2, "r²SCAN-D4": -24.9, "LC-ωPBE-D3(BJ)": -18.1, "CCSD(T)": -19.3, "ωB97M-V in C-PCM": -37.1}, "energy_without_thermal_terms_by_ωB97M-V_kJ_per_mol": -85.8, "centre": "Si6", "centre's_charge": 1.95, "centre's_neighbours": [{"atoms": "Si6–O5", "group": "O(Si), which leaves", "length_ang": 1.627, "bond_order": 0.73, "charge": -1.03, "hydrogen_bonds_accepted": 0}, {"atoms": "Si6–O7", "group": "OH", "length_ang": 1.653, "bond_order": 0.73, "charge": -0.92, "hydrogen_bonds_accepted": 0, "angle_from_the_leaving_atom": 118}, {"atoms": "Si6–O8", "group": "OH", "length_ang": 1.648, "bond_order": 0.74, "charge": -0.92, "hydrogen_bonds_accepted": 0, "angle_from_the_leaving_atom": 118}, {"atoms": "Si6–F9", "group": "F", "length_ang": 1.658, "bond_order": 0.55, "charge": -0.63, "hydrogen_bonds_accepted": 0, "angle_from_the_leaving_atom": 98}, {"atoms": "Si6–O10", "group": "OH₂", "length_ang": 2.21, "bond_order": 0.24, "charge": -0.76, "hydrogen_bonds_accepted": 0, "angle_from_the_leaving_atom": 87}]}, {"point": "intermediate 2", "what": "an adduct", "molecules": "Si₂H₆O₇F⁻ + H₂O", "free_energy_at_25_C_kJ_per_mol": {"ωB97M-V": -26.9, "PBE0-D3(BJ)": -27.3, "r²SCAN-D4": -32.3, "LC-ωPBE-D3(BJ)": -26.1, "CCSD(T)": -23.9, "ωB97M-V in C-PCM": -41.6}, "energy_without_thermal_terms_by_ωB97M-V_kJ_per_mol": -89.5, "centre": "Si6", "centre's_charge": 1.94, "centre's_neighbours": [{"atoms": "Si6–O5", "group": "O(Si), which leaves", "length_ang": 1.649, "bond_order": 0.69, "charge": -1.03, "hydrogen_bonds_accepted": 0}, {"atoms": "Si6–O7", "group": "OH", "length_ang": 1.666, "bond_order": 0.71, "charge": -0.92, "hydrogen_bonds_accepted": 0, "angle_from_the_leaving_atom": 119}, {"atoms": "Si6–O8", "group": "OH", "length_ang": 1.662, "bond_order": 0.72, "charge": -0.92, "hydrogen_bonds_accepted": 0, "angle_from_the_leaving_atom": 118}, {"atoms": "Si6–F9", "group": "F", "length_ang": 1.685, "bond_order": 0.52, "charge": -0.65, "hydrogen_bonds_accepted": 0, "angle_from_the_leaving_atom": 94}, {"atoms": "Si6–O10", "group": "OH₂", "length_ang": 1.98, "bond_order": 0.35, "charge": -0.76, "hydrogen_bonds_accepted": 0, "angle_from_the_leaving_atom": 90}]}, {"point": "saddle 4", "what": "Between the two ends of its descents, H18 moves from O10 to O11 and H19 moves from O11 to O3.", "unstable_mode_per_cm": "830i", "that_mode_mostly_changes": ["O3–H19", "O11–H18", "O11–H19", "O10–H18"], "free_energy_at_25_C_kJ_per_mol": {"ωB97M-V": -14.3, "PBE0-D3(BJ)": -18.8, "r²SCAN-D4": -28.3, "LC-ωPBE-D3(BJ)": -16.0, "CCSD(T)": -6.0, "ωB97M-V in C-PCM": -27.1}, "energy_without_thermal_terms_by_ωB97M-V_kJ_per_mol": -75.2, "centre": "Si6", "centre's_charge": 1.92, "centre's_neighbours": [{"atoms": "Si6–O5", "group": "O(Si), which leaves", "length_ang": 1.653, "bond_order": 0.67, "charge": -1.04, "hydrogen_bonds_accepted": 0}, {"atoms": "Si6–O7", "group": "OH", "length_ang": 1.672, "bond_order": 0.7, "charge": -0.92, "hydrogen_bonds_accepted": 0, "angle_from_the_leaving_atom": 118}, {"atoms": "Si6–O8", "group": "OH", "length_ang": 1.671, "bond_order": 0.71, "charge": -0.92, "hydrogen_bonds_accepted": 0, "angle_from_the_leaving_atom": 116}, {"atoms": "Si6–F9", "group": "F", "length_ang": 1.721, "bond_order": 0.5, "charge": -0.65, "hydrogen_bonds_accepted": 0, "angle_from_the_leaving_atom": 94}, {"atoms": "Si6–O10", "group": "OH₂", "length_ang": 1.862, "bond_order": 0.42, "charge": -0.77, "hydrogen_bonds_accepted": 0, "angle_from_the_leaving_atom": 92}], "other_changing_bonds": [{"atoms": "O3–H19", "length_ang": 1.286, "bond_order": 0.35}, {"atoms": "O10–H18", "length_ang": 1.145, "bond_order": 0.48}, {"atoms": "O11–H18", "length_ang": 1.284, "bond_order": 0.36}, {"atoms": "O11–H19", "length_ang": 1.143, "bond_order": 0.49}]}, "intermediate 1", "saddle 2", "the products' complex"], "barrier_at_25_C_kJ_per_mol": {"ωB97M-V": 48.1, "PBE0-D3(BJ)": 48.4, "r²SCAN-D4": 44.8, "LC-ωPBE-D3(BJ)": 43.3, "CCSD(T)": 55.8, "ωB97M-V in C-PCM": 53.7}}, "net_reaction": {"about": "That bond's reaction with the neutral reagent, between separate molecules in the continuum with no explicit water, each at 1 mol/L but for water, which is pure. Against eight measured equilibria, ωB97M-V's net reactions are 28 kJ/mol (109%) too favourable for the four in which HF replaces a borate's OH, and 6 (47%) off on average for the rest.", "smiles": "O + O[Si](O)(O)O[Si](O)(O)F >> O[Si](O)(O)F + O[Si](O)(O)O", "free_energy_at_25_C_kJ_per_mol": {"ωB97M-V": 1.9, "PBE0-D3(BJ)": 2.2, "r²SCAN-D4": 1.5, "LC-ωPBE-D3(BJ)": 3.6, "CCSD(T)": 3.9, "ωB97M-V in C-PCM": 2.9}, "energy_without_thermal_terms_by_ωB97M-V_kJ_per_mol": 19.5}, "starts_in_the_search": 10580, "series": ["Si–OSi(OH)₃, with OH or F on the centre, in which what changes is the number of F groups on the centre", "M(OH)₂F–OM(OH)₃, in which what changes is the element M", "Si(OH)₂F–OSi(OH)₃ with each etchant"], "structures_ang": {"the separate cluster": ["O -1.373 -2.008 1.056", "Si -1.193 -0.834 -0.059", "O -0.459 -1.336 -1.431", "O -2.723 -0.322 -0.278", "O -0.245 0.373 0.488", "Si 1.176 1.127 0.499", "O 1.483 1.993 -0.837", "O 2.341 0.025 0.709", "F 1.125 2.130 1.755", "H -0.593 -2.498 1.358", "H -0.848 -2.066 -1.935", "H -2.898 0.391 -0.910", "H 0.929 2.752 -1.075", "H 3.277 0.275 0.660"], "the reactants' complex": ["O 2.079 2.377 0.964", "Si 0.896 1.448 0.321", "O 1.089 1.407 -1.300", "O -0.483 2.179 0.793", "O 0.970 -0.074 0.920", "Si 0.201 -1.524 0.821", "O 1.291 -2.672 0.372", "O -1.071 -1.514 -0.105", "F -0.170 -1.855 2.373", "O -2.613 0.603 0.296", "O -0.497 -0.441 -2.463", "H 2.998 2.181 0.728", "H 0.546 0.742 -1.807", "H -1.326 1.667 0.650", "H 2.143 -2.699 0.832", "H -2.106 -0.254 0.158", "H -3.177 0.446 1.068", "H -0.753 -0.928 -1.622", "H -0.017 -1.089 -2.999"], "saddle 1": ["O -0.993 -2.246 0.827", "Si -0.244 -0.815 1.207", "O 1.299 -0.733 0.852", "O -0.470 -0.514 2.821", "O -1.123 0.280 0.347", "Si -1.089 1.443 -0.791", "O -0.656 2.967 -0.317", "O -0.924 0.986 -2.365", "F -2.724 1.703 -0.892", "O 1.106 1.207 -0.791", "O 2.444 -2.695 -0.521", "H -0.633 -3.048 1.232", "H 1.336 0.447 -0.138", "H -1.368 -0.618 3.169", "H -1.400 3.581 -0.218", "H -0.011 0.803 -2.631", "H 1.538 2.005 -0.450", "H 1.921 -2.793 -1.329", "H 1.991 -1.960 -0.013"], "intermediate 1": ["O 2.378 -0.888 2.027", "Si 1.351 -0.885 0.738", "O 2.230 -0.687 -0.645", "O 0.686 -2.378 0.825", "O 0.244 0.280 0.813", "Si -0.592 1.437 -0.184", "O -0.559 2.604 1.025", "O -1.919 0.390 -0.313", "F -1.443 2.592 -1.176", "O 0.631 1.370 -1.354", "O -1.766 -2.309 -0.313", "H 3.015 -0.161 2.086", "H 1.850 0.057 -1.168", "H -0.207 -2.456 0.397", "H -0.102 2.281 1.815", "H -2.636 0.753 -0.852", "H 0.463 1.919 -2.132", "H -1.860 -1.321 -0.352", "H -1.764 -2.599 -1.238"], "saddle 2": ["O 1.491 -1.786 0.130", "Si -0.003 -1.425 0.776", "O -1.063 -2.660 0.503", "O 0.088 -1.489 2.424", "O -0.411 -0.031 0.141", "Si 0.860 1.815 -0.465", "O 2.132 0.787 -0.593", "O -0.176 1.942 -1.730", "F 1.715 3.189 -0.790", "O 0.346 2.284 1.035", "O -2.324 0.154 -1.607", "H 2.036 -2.476 0.535", "H -1.330 -2.822 -0.413", "H 0.617 -0.810 2.867", "H 1.993 -0.164 -0.399", "H -0.950 1.341 -1.775", "H -0.225 1.596 1.415", "H -1.699 -0.023 -0.841", "H -3.100 0.580 -1.214"], "the products' complex": ["O 1.561 -1.390 -0.223", "Si 1.925 -0.027 0.644", "O 1.267 -0.076 2.137", "O 3.555 -0.001 0.797", "O 1.401 1.223 -0.245", "Si -1.676 -0.092 -1.498", "O -0.571 -1.208 -1.962", "O -2.354 0.367 -2.928", "F -2.859 -0.916 -0.721", "O -1.150 1.057 -0.550", "O -1.296 0.718 2.069", "H 1.661 -2.255 0.203", "H 0.305 0.183 2.203", "H 3.953 0.627 1.417", "H 0.202 -1.338 -1.366", "H -3.052 1.037 -2.897", "H 0.393 1.233 -0.413", "H -1.339 0.851 1.073", "H -1.926 0.007 2.259"], "saddle 3": ["O -0.832 -2.313 0.785", "Si -0.121 -0.864 1.165", "O 1.351 -0.824 0.576", "O -0.266 -0.621 2.799", "O -1.048 0.354 0.557", "Si -1.150 1.532 -0.562", "O -0.609 3.037 -0.143", "O -1.229 1.092 -2.148", "F -2.774 1.836 -0.420", "O 1.017 1.240 -0.885", "O 2.367 -2.762 -0.911", "H -1.711 -2.483 1.155", "H 1.302 0.425 -0.327", "H 0.181 -1.257 3.376", "H -1.313 3.670 0.064", "H -0.370 0.898 -2.551", "H 1.520 1.996 -0.548", "H 1.951 -2.038 -0.355", "H 1.735 -2.917 -1.627"], "intermediate 2": ["O -0.754 -2.328 0.746", "Si -0.116 -0.853 1.143", "O 1.351 -0.741 0.527", "O -0.240 -0.648 2.780", "O -1.063 0.349 0.546", "Si -1.034 1.550 -0.583", "O -0.598 3.089 -0.121", "O -1.176 1.116 -2.181", "F -2.687 1.860 -0.469", "O 0.917 1.289 -0.796", "O 2.303 -2.632 -1.099", "H -1.604 -2.568 1.144", "H 1.247 0.418 -0.248", "H 0.195 -1.305 3.344", "H -1.353 3.667 0.066", "H -0.335 0.909 -2.612", "H 1.434 2.049 -0.488", "H 1.921 -1.943 -0.485", "H 1.592 -3.278 -1.214"], "saddle 4": ["O -2.797 1.046 0.703", "Si -1.391 1.088 -0.183", "O -0.384 2.248 0.230", "O -1.788 1.306 -1.783", "O -0.807 -0.419 0.043", "Si 0.473 -1.402 -0.315", "O 1.743 -0.753 -1.187", "O 0.471 -2.911 0.401", "F -0.259 -2.021 -1.744", "O 1.426 -0.835 1.180", "O 1.655 1.575 1.364", "H -3.299 1.872 0.754", "H 2.417 1.864 0.839", "H -2.438 0.690 -2.153", "H 1.626 -0.839 -2.144", "H 0.013 -3.581 -0.128", "H 1.056 -1.154 2.018", "H 1.572 0.297 1.280", "H 0.712 1.930 0.824"]}, "run_times": ["search by a learned potential (OrbMol-v2) plus a model of solvation, 2 runs (14 to 19 atoms): 110 to 1,229 s each on 16 vCPUs (AMD EPYC, Intel Xeon).", "convergence of saddles, with the descents to their ends, by B3LYP-D4 in C-PCM water, in PySCF, 4 runs (19 atoms): 299 to 663 s each on 8 vCPUs (AMD EPYC, Intel Xeon).", "relaxation of the lowest candidates by B3LYP-D4 in C-PCM water, in PySCF, 5 runs (14 to 19 atoms): 209 to 290 s each on 8 vCPUs (AMD EPYC, Intel Xeon).", "vibrations by B3LYP-D4 in C-PCM water, in PySCF, 9 runs (14 to 19 atoms): 184 to 686 s each on 16 vCPUs (AMD EPYC, Intel Xeon).", "search by a learned potential (OrbMol-v2) plus a model of solvation, 4 runs (3 to 9 atoms): 10 to 234 s each on 4 vCPUs (AMD EPYC).", "relaxation of the lowest candidates by B3LYP-D4 in C-PCM water, in PySCF, 4 runs (3 to 9 atoms): 17 to 61 s each on 4 vCPUs (AMD EPYC).", "vibrations by B3LYP-D4 in C-PCM water, in PySCF, 4 runs (3 to 9 atoms): 7 to 67 s each on 4 vCPUs (AMD EPYC).", "def2-TZVPD single points in PySCF, in four functionals in SMD water, and in ωB97M-V also in C-PCM and a vacuum, 13 runs (3 to 19 atoms): 18 to 1,135 s each on 4 vCPUs (AMD EPYC, Intel Xeon)."]}